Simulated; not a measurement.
{"material": "amorphous Al₀.₈Er₀.₂O₁.₅ on monolayer WSe₂", "family": "amorphous insulators on monolayer channels", "design": {"channel": "WSe2", "host": "Al", "guest": "Er", "share": 0.2, "nitrogen": 0}, "what": "one periodic stack of amorphous Al₀.₈Er₀.₂O₁.₅ and monolayer WSe₂, with two interfaces", "formula": "Al45Er11W12H8O88Se24", "method": "A stack is periodic, with one perfect trigonal prismatic sheet of 12 formula units between the two faces of a film of the insulator. The film was melted and quenched alone by the learned potential PET-MAD, with every mass set to 25 u, and four hydrogens on each face, which extra anions balance (two H₂O in an oxide). Restraints kept it within 21 Å, the anions apart, and each hydrogen on an anion near its face. That potential, with D3's dispersion, laid the sheet on the film and set the stack's height. Then r²SCAN+rVV10 relaxed its atoms for up to about eight steps at Γ, and r²SCAN at one other k-point lined up the sheet and the film's middle by the potentials at their atoms. The insulator's edges are medians over 6 cells of the glass alone, which PET-MAD quenched and r²SCAN relaxed. They are from PBE0 with 1/ε∞ of exact exchange, in one snapshot of PET-MAD's zero-point and 300 K vibrations. The sheet is cut from the 2H crystal, as r²SCAN+rVV10 relaxes that. Its edges are the free sheet's in HSE06, each moved as spin–orbit coupling moves r²SCAN's. The code is our DFT code, but for the crystal, the spin–orbit shifts and the glass's ε∞, which are VASP's.", "check_against_measurements": {"summary": "This method failed its check, against 20 barriers for holes by photoemission on MoS₂ and WS₂ of one or more layers. A change of insulator was 1.31 eV off (root mean square), where 0.5 was allowed and predicting no change gives 1.28. The values were 1.0 eV off, and the worst, one each of TiO₂ and ZnO, 2.5 eV. Three changes of channel on silica were 0.95 eV off, against 0.57. Six conduction edges by internal photoemission were from 0.4 eV too low to 1.4 eV too high. These figures are from before hydrogen was tethered to the anions in the melt. The channel's gap, which the barrier for electrons subtracts, is unchecked, as are the density, the permittivity and the bonds.", "properties": {}}, "known_limit": "Where our DFT code holds a lanthanide's 4f shell in the core, it uses pslibrary's PAW files with an added f projector. That projector was set by agreement with VASP, so a repeat in VASP isn't wholly independent.", "caveats": ["The barriers rest on the dipoles of the film's faces, which the potential and the assumed amount of hydrogen set, and the standard errors leave that out. The potential feels no long-range field, and nothing keeps a film unpolarised. So a stack's barriers are for the film's middle, between faces whose own can differ by 2 eV. An insulator that is grown on a sheet may meet it quite differently, and its screening of the sheet's gap isn't included.", "A stack has a gap if r²SCAN gives it over 0.3 eV at its one k-point. The others are averaged in, and the mean is unsound if they are the majority.", "The learned potential treated Er as Y. DFT has Er with its 4f shell in the core, so the edges leave out any 4f levels.", "By our own rule, a cell is partly crystallised if its cations' strongest Bragg peak is over half a perfect crystal's. Glassy ones have 0.15 to 0.4 of it, and some lie between.", "The hybrid's gaps of these glasses can miss those of real films by about 2 eV either way. Silica's is 9.9 eV against a measured 8.9 (Afanas'ev and Stesmans, 2000).", "The quick quench leaves defects in some films, such as molecules of water, or silicon with under four anions."], "this_stack": {"electron_barrier_ev": 1.706, "hole_barrier_ev": 3.351, "r2scan_gap_at_one_k_point_ev": 2.269}, "mean_of_all_stacks": {"electron_barrier_ev": 1.662, "hole_barrier_ev": 3.405, "percent_with_a_gap": 100.0}, "partly_crystallised": false, "strongest_bragg_peak_of_the_cations": 0.225, "closest_pair_across_without_hydrogen": {"atoms": "Se–O", "angstrom": 2.86}, "hydrogens_on_no_anion": 0, "oxygens_with_two_or_more_hydrogens": 0, "quench_ps": 13.8, "structure_from_learned_potential": {"lattice_angstrom": [[11.424, 0.0, 0.0], [-5.712, 9.894, 0.0], [0.0, 0.0, 25.832]], "sites_fractional": [["W", 0.1418, 0.6314, 0.0633], ["Se", 0.8089, 0.2981, 0.9988], ["Se", 0.8086, 0.2989, 0.1284], ["W", 0.3096, 0.9666, 0.063], ["Se", 0.9763, 0.6317, 0.9985], ["Se", 0.9757, 0.6322, 0.1276], ["W", 0.1421, 0.1318, 0.0637], ["Se", 0.8098, 0.7995, 0.9982], ["Se", 0.809, 0.7983, 0.1276], ["W", 0.3081, 0.4625, 0.0638], ["Se", 0.9758, 0.1317, 0.999], ["Se", 0.9752, 0.1311, 0.1283], ["W", 0.4765, 0.7996, 0.0635], ["Se", 0.1408, 0.4619, 0.0004], ["Se", 0.1407, 0.4637, 0.1273], ["W", 0.4765, 0.2984, 0.0634], ["Se", 0.1416, 0.9652, 0.9992], ["Se", 0.1422, 0.9646, 0.1277], ["W", 0.645, 0.6318, 0.0626], ["Se", 0.3094, 0.2975, 0.9992], ["Se", 0.3093, 0.2978, 0.1283], ["W", 0.8093, 0.9653, 0.0634], ["Se", 0.4751, 0.631, 0.9991], ["Se", 0.478, 0.6306, 0.1261], ["W", 0.6431, 0.1327, 0.0636], ["Se", 0.3096, 0.7987, 0.9991], ["Se", 0.3091, 0.8, 0.1268], ["W", 0.8092, 0.465, 0.0632], ["Se", 0.4775, 0.1326, 0.999], ["Se", 0.4757, 0.1318, 0.128], ["W", 0.975, 0.7982, 0.0631], ["Se", 0.6427, 0.4641, 0.9984], ["Se", 0.6433, 0.4657, 0.1276], ["W", 0.9733, 0.2961, 0.0639], ["Se", 0.6424, 0.9655, 0.999], ["Se", 0.6426, 0.9657, 0.1277], ["O", 0.5692, 0.8424, 0.5478], ["Al", 0.4275, 0.0736, 0.6032], ["O", 0.8283, 0.9057, 0.6134], ["O", 0.9991, 0.2031, 0.3418], ["Al", 0.256, 0.9649, 0.3992], ["O", 0.7064, 0.99, 0.3803], ["O", 0.2877, 0.0438, 0.5681], ["O", 0.8884, 0.6231, 0.7056], ["Al", 0.9236, 0.6169, 0.4804], ["O", 0.2, 0.461, 0.7517], ["O", 0.3203, 0.5075, 0.3666], ["O", 0.0874, 0.7637, 0.8494], ["O", 0.1075, 0.4117, 0.2668], ["Er", 0.9407, 0.2551, 0.4902], ["O", 0.4398, 0.87, 0.7528], ["O", 0.0725, 0.3867, 0.6536], ["Al", 0.3513, 0.8467, 0.4938], ["Al", 0.319, 0.0084, 0.7098], ["O", 0.4703, 0.1287, 0.74], ["Al", 0.4366, 0.8141, 0.8181], ["O", 0.0826, 0.1436, 0.6145], ["Al", 0.9507, 0.7868, 0.3775], ["O", 0.3742, 0.6764, 0.6146], ["Er", 0.2046, 0.2917, 0.4003], ["Er", 0.1059, 0.8411, 0.5593], ["Al", 0.1789, 0.5903, 0.2522], ["O", 0.3129, 0.6346, 0.2126], ["O", 0.287, 0.3063, 0.8599], ["O", 0.1096, 0.4058, 0.4475], ["O", 0.4238, 0.3233, 0.5557], ["O", 0.5003, 0.5856, 0.5337], ["O", 0.4132, 0.4142, 0.767], ["Al", 0.4552, 0.4063, 0.8323], ["O", 0.2578, 0.6858, 0.8061], ["O", 0.8798, 0.6578, 0.5399], ["Al", 0.4627, 0.4999, 0.3367], ["O", 0.3907, 0.9611, 0.6582], ["O", 0.736, 0.7716, 0.6916], ["Al", 0.8864, 0.3163, 0.7998], ["Al", 0.5738, 0.3699, 0.5854], ["Er", 0.6049, 0.0376, 0.7056], ["O", 0.5198, 0.949, 0.4686], ["O", 0.2998, 0.8148, 0.5599], ["Al", 0.0832, 0.47, 0.7116], ["Al", 0.6486, 0.6957, 0.84], ["O", 0.0744, 0.614, 0.4997], ["Al", 0.0904, 0.0337, 0.6652], ["O", 0.9765, 0.228, 0.8103], ["Al", 0.8235, 0.4529, 0.3749], ["O", 0.6551, 0.3815, 0.7403], ["Al", 0.0784, 0.6538, 0.3397], ["O", 0.4714, 0.2578, 0.8296], ["Al", 0.7972, 0.9626, 0.6731], ["Al", 0.6859, 0.318, 0.4827], ["O", 0.2551, 0.1124, 0.6921], ["O", 0.8725, 0.8903, 0.3762], ["O", 0.0401, 0.6199, 0.2611], ["O", 0.3137, 0.3793, 0.669], ["O", 0.8077, 0.1385, 0.6608], ["O", 0.9019, 0.6247, 0.3531], ["Al", 0.0436, 0.7132, 0.6706], ["O", 0.6051, 0.7847, 0.2403], ["O", 0.0184, 0.6335, 0.6102], ["O", 0.4769, 0.6436, 0.7057], ["O", 0.4554, 0.9012, 0.8734], ["Al", 0.82, 0.7174, 0.7337], ["O", 0.6887, 0.6649, 0.7778], ["O", 0.2008, 0.5734, 0.8947], ["Al", 0.8049, 0.443, 0.7059], ["O", 0.2399, 0.6829, 0.3086], ["O", 0.9182, 0.3981, 0.7367], ["Er", 0.9267, 0.0179, 0.7877], ["O", 0.2356, 0.1043, 0.412], ["O", 0.8198, 0.4004, 0.6418], ["O", 0.4393, 0.0502, 0.3812], ["O", 0.8181, 0.2437, 0.2739], ["O", 0.9516, 0.8383, 0.7696], ["O", 0.9643, 0.1077, 0.4372], ["Al", 0.8924, 0.2947, 0.6279], ["O", 0.1461, 0.6473, 0.7004], ["O", 0.941, 0.7569, 0.445], ["O", 0.9563, 0.3413, 0.5658], ["Al", 0.6318, 0.7953, 0.3832], ["O", 0.1232, 0.8417, 0.3591], ["O", 0.5975, 0.8901, 0.6508], ["O", 0.4722, 0.8016, 0.3775], ["Er", 0.1772, 0.5766, 0.5775], ["O", 0.4242, 0.3397, 0.3638], ["Al", 0.5031, 0.2471, 0.386], ["Al", 0.9398, 0.028, 0.5729], ["O", 0.2297, 0.4127, 0.5683], ["O", 0.5191, 0.2363, 0.6311], ["Al", 0.3166, 0.6584, 0.3626], ["O", 0.545, 0.0373, 0.574], ["O", 0.7253, 0.1885, 0.4877], ["O", 0.605, 0.65, 0.3546], ["Er", 0.8693, 0.8993, 0.4699], ["Al", 0.5127, 0.7195, 0.4978], ["O", 0.1455, 0.0449, 0.8164], ["O", 0.3134, 0.045, 0.8936], ["Al", 0.5415, 0.9737, 0.3991], ["O", 0.2035, 0.8726, 0.7488], ["Al", 0.1674, 0.5743, 0.4548], ["Er", 0.3181, 0.1522, 0.4935], ["O", 0.0004, 0.4636, 0.8346], ["O", 0.9666, 0.0342, 0.7049], ["Al", 0.2668, 0.7583, 0.7453], ["Al", 0.4566, 0.6351, 0.2334], ["O", 0.2592, 0.9154, 0.4659], ["O", 0.5379, 0.7435, 0.8106], ["O", 0.7928, 0.8518, 0.8589], ["O", 0.4291, 0.5012, 0.2703], ["O", 0.6671, 0.3191, 0.3616], ["O", 0.3369, 0.6787, 0.4829], ["O", 0.8275, 0.048, 0.5296], ["O", 0.7077, 0.3895, 0.5457], ["O", 0.5239, 0.2557, 0.4561], ["Al", 0.6487, 0.0244, 0.5228], ["Al", 0.5838, 0.2446, 0.7864], ["Al", 0.0981, 0.8749, 0.8021], ["Al", 0.2918, 0.1519, 0.8521], ["O", 0.7214, 0.9468, 0.7438], ["O", 0.7123, 0.212, 0.799], ["Al", 0.1771, 0.3219, 0.6255], ["O", 0.6711, 0.5247, 0.6193], ["O", 0.5581, 0.5427, 0.8697], ["O", 0.0781, 0.8737, 0.6491], ["O", 0.6457, 0.7834, 0.4524], ["O", 0.2862, 0.3218, 0.4764], ["Er", 0.5895, 0.6958, 0.6197], ["O", 0.8215, 0.4596, 0.4468], ["Al", 0.1185, 0.6327, 0.8508], ["Al", 0.4614, 0.8539, 0.6009], ["Er", 0.4519, 0.3066, 0.6977], ["O", 0.9675, 0.4499, 0.349], ["Al", 0.362, 0.4228, 0.5301], ["Al", 0.3509, 0.4871, 0.7233], ["O", 0.1825, 0.6603, 0.3984], ["Al", 0.887, 0.0572, 0.3757], ["Al", 0.6132, 0.758, 0.7438], ["O", 0.0222, 0.9694, 0.5314], ["Al", 0.829, 0.5318, 0.5898], ["Er", 0.168, 0.4016, 0.8355], ["Al", 0.9632, 0.3189, 0.3106], ["H", 0.949, 0.5662, 0.2487], ["H", 0.7402, 0.2425, 0.2886], ["H", 0.6155, 0.8668, 0.226], ["H", 0.1781, 0.3882, 0.2657], ["H", 0.282, 0.6376, 0.9126], ["H", 0.4156, 0.9574, 0.8805], ["H", 0.8131, 0.8705, 0.8952], ["H", 0.233, 0.961, 0.9017]]}, "structure_after_r2scan": {"lattice_angstrom": [[11.424, 0.0, 0.0], [-5.712, 9.894, 0.0], [0.0, 0.0, 25.832]], "sites_fractional": [["W", 0.125, 0.5862, 0.0584], ["Se", 0.7913, 0.2526, 0.9935], ["Se", 0.791, 0.2532, 0.1234], ["W", 0.2918, 0.9217, 0.0577], ["Se", 0.9585, 0.5858, 0.9934], ["Se", 0.9579, 0.5858, 0.1228], ["W", 0.1243, 0.0861, 0.0584], ["Se", 0.7908, 0.7522, 0.9933], ["Se", 0.7913, 0.7522, 0.1232], ["W", 0.2902, 0.4179, 0.059], ["Se", 0.9572, 0.0856, 0.9937], ["Se", 0.9575, 0.0852, 0.1233], ["W", 0.4578, 0.7535, 0.0589], ["Se", 0.1231, 0.4164, 0.9947], ["Se", 0.1232, 0.4186, 0.1233], ["W", 0.4585, 0.2532, 0.0583], ["Se", 0.123, 0.9191, 0.9938], ["Se", 0.1244, 0.9193, 0.1228], ["W", 0.6254, 0.5859, 0.0581], ["Se", 0.2914, 0.2528, 0.9939], ["Se", 0.2911, 0.2517, 0.1234], ["W", 0.791, 0.9185, 0.0585], ["Se", 0.4567, 0.5856, 0.9942], ["Se", 0.4589, 0.5853, 0.1226], ["W", 0.6253, 0.0869, 0.0584], ["Se", 0.2923, 0.7544, 0.9942], ["Se", 0.291, 0.756, 0.1224], ["W", 0.7911, 0.4191, 0.0581], ["Se", 0.4606, 0.088, 0.9937], ["Se", 0.4581, 0.0866, 0.1231], ["W", 0.9572, 0.7523, 0.0581], ["Se", 0.6247, 0.4193, 0.9932], ["Se", 0.6252, 0.4196, 0.123], ["W", 0.9565, 0.2515, 0.0588], ["Se", 0.6244, 0.9192, 0.9938], ["Se", 0.6252, 0.9208, 0.1228], ["O", 0.574, 0.8555, 0.5511], ["Al", 0.4353, 0.0905, 0.604], ["O", 0.8313, 0.9214, 0.6142], ["O", 0.008, 0.2149, 0.3449], ["Al", 0.2618, 0.9768, 0.4024], ["O", 0.7123, 0.9984, 0.3838], ["O", 0.2938, 0.0569, 0.5688], ["O", 0.8931, 0.6357, 0.7046], ["Al", 0.932, 0.6308, 0.4828], ["O", 0.2049, 0.4722, 0.7526], ["O", 0.3242, 0.5141, 0.3703], ["O", 0.0873, 0.7705, 0.8478], ["O", 0.0891, 0.4114, 0.266], ["Er", 0.9439, 0.2624, 0.4911], ["O", 0.4472, 0.8829, 0.7538], ["O", 0.0788, 0.4024, 0.654], ["Al", 0.3565, 0.8576, 0.4958], ["Al", 0.3243, 0.0209, 0.7093], ["O", 0.4752, 0.1418, 0.739], ["Al", 0.4429, 0.827, 0.8195], ["O", 0.0875, 0.1572, 0.6149], ["Al", 0.9605, 0.7999, 0.3799], ["O", 0.3796, 0.6919, 0.6171], ["Er", 0.2085, 0.3009, 0.4034], ["Er", 0.1146, 0.8555, 0.5602], ["Al", 0.1774, 0.5919, 0.2539], ["O", 0.3039, 0.6175, 0.2127], ["O", 0.2908, 0.3205, 0.8583], ["O", 0.1125, 0.4139, 0.4495], ["O", 0.4285, 0.335, 0.5569], ["O", 0.5073, 0.599, 0.5375], ["O", 0.4215, 0.4277, 0.7662], ["Al", 0.4607, 0.4197, 0.8319], ["O", 0.2643, 0.6998, 0.8073], ["O", 0.8895, 0.6733, 0.542], ["Al", 0.4663, 0.5065, 0.3401], ["O", 0.3982, 0.9744, 0.6581], ["O", 0.7394, 0.7855, 0.6917], ["Al", 0.8889, 0.3237, 0.7978], ["Al", 0.5797, 0.387, 0.5868], ["Er", 0.6115, 0.0502, 0.7087], ["O", 0.5254, 0.9588, 0.4708], ["O", 0.3044, 0.8269, 0.5618], ["Al", 0.0888, 0.4836, 0.7125], ["Al", 0.6575, 0.7094, 0.8402], ["O", 0.0819, 0.6256, 0.5023], ["Al", 0.0953, 0.0469, 0.6656], ["O", 0.9799, 0.2364, 0.8087], ["Al", 0.8293, 0.4657, 0.3778], ["O", 0.6582, 0.3941, 0.7394], ["Al", 0.0853, 0.6635, 0.3417], ["O", 0.474, 0.269, 0.8287], ["Al", 0.8016, 0.9776, 0.6743], ["Al", 0.6922, 0.3307, 0.4847], ["O", 0.2601, 0.1252, 0.6925], ["O", 0.8825, 0.9028, 0.3788], ["O", 0.0484, 0.6362, 0.2642], ["O", 0.3189, 0.3909, 0.6693], ["O", 0.8105, 0.153, 0.6639], ["O", 0.9094, 0.6371, 0.3561], ["Al", 0.0503, 0.7267, 0.6709], ["O", 0.6011, 0.7694, 0.2321], ["O", 0.0298, 0.6477, 0.6108], ["O", 0.4823, 0.6567, 0.7064], ["O", 0.4637, 0.9193, 0.8736], ["Al", 0.825, 0.7306, 0.7325], ["O", 0.6965, 0.6804, 0.7778], ["O", 0.1953, 0.5719, 0.8936], ["Al", 0.8084, 0.4551, 0.7052], ["O", 0.2447, 0.6833, 0.3103], ["O", 0.922, 0.4097, 0.7356], ["Er", 0.9317, 0.0287, 0.7872], ["O", 0.24, 0.1152, 0.4154], ["O", 0.8274, 0.4152, 0.6412], ["O", 0.4454, 0.0614, 0.3842], ["O", 0.802, 0.2313, 0.2879], ["O", 0.959, 0.8521, 0.7673], ["O", 0.9725, 0.1191, 0.4394], ["Al", 0.8971, 0.3061, 0.6292], ["O", 0.1514, 0.661, 0.7022], ["O", 0.9508, 0.7718, 0.4475], ["O", 0.9584, 0.3382, 0.5668], ["Al", 0.6353, 0.8043, 0.3872], ["O", 0.1324, 0.853, 0.3613], ["O", 0.6021, 0.9048, 0.6535], ["O", 0.4763, 0.8112, 0.3806], ["Er", 0.1879, 0.5949, 0.5791], ["O", 0.4281, 0.3483, 0.3682], ["Al", 0.5077, 0.2569, 0.3897], ["Al", 0.9446, 0.0399, 0.5732], ["O", 0.2365, 0.4304, 0.5692], ["O", 0.5241, 0.2524, 0.6324], ["Al", 0.3225, 0.6656, 0.3651], ["O", 0.5513, 0.0522, 0.5749], ["O", 0.7317, 0.2006, 0.4886], ["O", 0.6068, 0.6599, 0.3574], ["Er", 0.8786, 0.913, 0.471], ["Al", 0.5206, 0.7326, 0.5013], ["O", 0.1462, 0.0565, 0.8159], ["O", 0.3127, 0.0576, 0.8926], ["Al", 0.5476, 0.9844, 0.4014], ["O", 0.2117, 0.8871, 0.7494], ["Al", 0.1724, 0.5827, 0.4574], ["Er", 0.3228, 0.1657, 0.4957], ["O", 0.0025, 0.4713, 0.8323], ["O", 0.9718, 0.0482, 0.7052], ["Al", 0.2738, 0.772, 0.7466], ["Al", 0.4492, 0.6225, 0.2335], ["O", 0.264, 0.9264, 0.4687], ["O", 0.5445, 0.7565, 0.812], ["O", 0.8034, 0.8691, 0.8565], ["O", 0.4324, 0.4992, 0.2738], ["O", 0.6726, 0.3302, 0.3661], ["O", 0.3429, 0.6891, 0.4859], ["O", 0.8312, 0.0555, 0.5287], ["O", 0.7132, 0.4036, 0.5472], ["O", 0.5275, 0.2654, 0.4598], ["Al", 0.6547, 0.0362, 0.5244], ["Al", 0.5877, 0.2571, 0.7856], ["Al", 0.1019, 0.8865, 0.8018], ["Al", 0.2937, 0.1653, 0.8507], ["O", 0.7274, 0.9603, 0.7452], ["O", 0.7145, 0.2201, 0.7957], ["Al", 0.1815, 0.3361, 0.6257], ["O", 0.6777, 0.541, 0.6205], ["O", 0.5679, 0.5548, 0.8691], ["O", 0.0844, 0.8872, 0.6486], ["O", 0.6544, 0.7944, 0.456], ["O", 0.2909, 0.3332, 0.4785], ["Er", 0.5926, 0.7129, 0.6221], ["O", 0.8281, 0.4738, 0.4494], ["Al", 0.1195, 0.6397, 0.8501], ["Al", 0.466, 0.8704, 0.604], ["Er", 0.4538, 0.3167, 0.6985], ["O", 0.9719, 0.4607, 0.3514], ["Al", 0.3681, 0.4363, 0.5319], ["Al", 0.3563, 0.4996, 0.7236], ["O", 0.1891, 0.6694, 0.4008], ["Al", 0.8938, 0.0678, 0.3779], ["Al", 0.6181, 0.7713, 0.7447], ["O", 0.0275, 0.9798, 0.5327], ["Al", 0.8353, 0.5465, 0.5912], ["Er", 0.166, 0.4077, 0.8348], ["Al", 0.9596, 0.3233, 0.3153], ["H", 0.9588, 0.5969, 0.2502], ["H", 0.7314, 0.244, 0.3024], ["H", 0.609, 0.8528, 0.2205], ["H", 0.1457, 0.3735, 0.2577], ["H", 0.2729, 0.6311, 0.9143], ["H", 0.4202, 0.9719, 0.881], ["H", 0.8213, 0.8988, 0.8919], ["H", 0.2314, 0.9757, 0.9022]]}, "definitions": "The barrier for holes is the channel's valence edge less the insulator's, and that for electrons is the insulator's conduction edge less the channel's. By our own rule, the glass's valence edge passes over one filled level for every 20 anions, which in oxides usually puts it 0.2 to 0.7 eV under the highest, and with nitrogen can put it further. Its conduction edge passes over up to as many empty levels that are spread over fewer than ten atoms.", "run_times": ["r²SCAN and HSE06 on the channel in our DFT code, 2 runs (3 to 12 atoms): 24 to 45 s each on 16 vCPUs (AMD EPYC, Intel Xeon).", "melt, quench and vibrations of the glass with PET-MAD, 6 runs (115 atoms): 2,138 to 3,420 s each on 4 vCPUs (AMD EPYC).", "r²SCAN relaxation of the glass in our DFT code, 6 runs (115 atoms): 118 to 234 s each on 16 vCPUs (AMD EPYC, Intel Xeon).", "levels of the glass in our DFT code, once with HSE06 and twice with dielectric-dependent PBE0, 6 runs (115 atoms): 159 to 412 s each on 16 vCPUs (AMD EPYC, Intel Xeon).", "melt and quench of the film with PET-MAD, 16 runs (152 atoms): 2,171 to 4,158 s each on 4 vCPUs (AMD EPYC).", "relaxation of the sheet on the film with PET-MAD and D3, 16 runs (188 atoms): 579 to 1,018 s each on 4 vCPUs (AMD EPYC).", "r²SCAN+rVV10 relaxation of the stack in our DFT code, 16 runs (188 atoms): 88 to 176 s each on 16 vCPUs (AMD EPYC, Intel Xeon)."]}